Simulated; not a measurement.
{"material": "amorphous SiO₂/largely crystalline HfO₂ with an oxide layer of 50% Mg and 50% Ti", "family": "dipole layers between amorphous silica and largely crystalline hafnia", "design": {"dopant": "Mg", "codopant": "Ti", "share": 50}, "added_cations_1e14_per_cm2": {"Mg": 3.63, "Ti": 3.63}, "method": "Learned potentials made this structure. NEP89 quenched the two films, and PET-MAD relaxed them, and then, with every mass set to 25 u, melted the middle of the stack at 5000 K, held it at 3200 K for 4.5 ps, cooled it to 1400 K in 9 ps and then to 100 K, and relaxed it. r²SCAN at 500 eV (PAW, Γ point, dipole correction) then relaxed it for up to 12 steps, towards 0.12 eV/Å. Atoms tagged 0 stayed where the potentials put them, and those tagged 2 moved as one body. The undoped stacks' and crystalline oxides' values were calculated beforehand in the DFT code, with the same PAW files. A threshold shift is the vacuum step of a blank, which is the same stack with a layer of HfO₂, less this stack's.", "check_against_measurements": "This method missed its check: for six elements, differences between mean shifts were 0.32 V off, where 0.25 was allowed and predicting no change gives 0.44. That supports a large change's direction, and not its size. The other quantities are unchecked. Measured with Ti alone, in other stacks: about +0.25 V for 1 nm of its oxide (Maeng et al., Applied Physics Letters 96, 082905, 2010).", "limits": "There is no silicon channel, gate metal or fixed charge, and the layer was put at the interface by hand. The potentials have no explicit long-range electrostatics. PET-MAD's energies favour large dipoles more than r²SCAN's do, so it probably exaggerates differences between layers. The slab's free faces can set its gap. The melt's height is fixed by an assumed volume for each oxide, which the added thickness mostly repeats.", "note": "This is one small glass. Its step scatters from glass to glass by 0.6 to 1.2 V, depending on the layer, so only the mean of many is a prediction. A state's shares are as the DFT code divides it among the atoms, and another division would give other shares.", "zero_of_the_shifts": "The blank only adds HfO₂ to HfO₂, which should shift nothing, yet its vacuum step lies 0.26 ± 0.05 V from that of the stack with no layer, for an unknown cause. So the zero of these shifts is unsure by about that much, and those from the blank were mostly more negative than the measured ones. This layer's mean shift is negative from the blank and positive from the stack with no layer, so the calculation doesn't show which way it moves a threshold.", "threshold_shift_of_all_cells_V": {"mean": -0.203, "standard_error": 0.084, "cells": 128, "mean_from_the_stack_with_no_layer": 0.062}, "r2SCAN": {"vacuum_step_hafnia_less_silica_eV": -1.496, "slab_gap_eV": 3.22, "highest_filled_state_shares": {"Si": 0.04, "O": 0.95, "Hf": 0.0, "Mg": 0.01, "Ti": 0.0}, "lowest_empty_state_shares": {"Si": 0.0, "O": 0.23, "Hf": 0.06, "Mg": 0.0, "Ti": 0.7}, "threshold_shift_V": 0.248, "largest_force_left_eV_per_angstrom": 0.082, "dopants": {"Mg": {"effective_coordination_number": 4.42, "oxygen_bond_angstrom": 2.035, "share_of_its_oxygens_on_Si": 0.56, "share_of_its_oxygens_on_Hf": 0.5}, "Ti": {"effective_coordination_number": 3.86, "oxygen_bond_angstrom": 1.825, "share_of_its_oxygens_on_Si": 0.25, "share_of_its_oxygens_on_Hf": 0.69}}, "Si_O_Si_bridges": 42, "oxygens_on_one_Si": 12, "O_O_bonds": 0}, "structure_from_the_learned_potentials": {"cell_angstrom": [10.5, 10.5, 28.0], "elements": "Si O O O O O O Si O Si O O Si O Si Si O O O O O O O Si O Si Si Si O Si O O Si O Si O O O Si Si O O O O O O Si Si O O O O O O Si Si O O O O O Si Si O O O O Si O Si O Si Hf O O Hf O O Hf Hf Hf O O Hf O O Hf O O O O O O Hf Hf O O Hf O O O O O O O O Hf O O Hf O O Hf Hf O O Hf O O O O O O Hf O Hf O O O Hf O O O Hf Hf Hf Hf O O O O O Hf Hf O Mg Ti O O Mg O Ti Mg O O Mg Ti O O O O O O Ti", "tags": "11101010101011101001100101010110001111101001011000011100110100110100000121111222111222112121221211121112111222122122121122212111121221212121222211111111111111111111", "positions_angstrom": [[6.884, 3.859, 13.222], [1.886, 0.113, 11.022], [10.279, 3.944, 12.125], [4.388, 4.452, 6.015], [3.261, 8.147, 11.17], [7.135, 4.186, 5.948], [1.977, 2.935, 11.681], [8.097, 5.47, 6.323], [8.198, 0.422, 11.689], [2.338, 1.19, 5.759], [6.554, 1.505, 9.734], [5.652, 2.505, 7.392], [5.71, 6.296, 9.002], [7.161, 6.611, 9.692], [9.369, 5.274, 11.958], [0.326, 8.301, 8.384], [9.788, 6.528, 12.88], [5.387, 7.601, 7.992], [7.51, 8.94, 6.926], [5.737, 0.016, 11.681], [1.724, 9.261, 17.341], [2.685, 3.723, 7.727], [7.8, 0.941, 7.516], [1.137, 3.518, 12.991], [9.202, 10.196, 5.37], [6.766, 1.191, 11.304], [0.176, 9.542, 5.702], [3.341, 6.477, 11.176], [9.549, 5.746, 5.622], [2.716, 1.507, 11.198], [7.874, 4.972, 12.482], [5.148, 8.707, 5.73], [6.307, 1.23, 8.164], [0.181, 9.492, 7.316], [1.906, 9.003, 10.91], [7.356, 3.285, 14.629], [9.402, 7.804, 9.095], [4.632, 6.165, 10.189], [8.664, 6.341, 9.168], [5.132, 10.328, 5.987], [9.543, 5.772, 16.801], [1.743, 5.409, 5.787], [5.978, 4.854, 8.228], [2.016, 5.784, 10.665], [0.517, 6.892, 7.594], [3.317, 1.865, 9.706], [4.144, 5.043, 13.914], [0.481, 6.482, 6.02], [0.49, 7.967, 5.234], [2.345, 2.781, 5.301], [3.814, 0.568, 5.441], [9.492, 9.256, 13.514], [1.473, 8.676, 9.393], [7.151, 10.172, 14.01], [2.765, 4.144, 6.157], [6.256, 7.944, 6.662], [9.485, 5.489, 10.344], [3.652, 6.041, 12.735], [8.501, 5.274, 7.898], [3.607, 1.116, 12.506], [6.557, 0.323, 5.324], [7.849, 10.387, 6.255], [8.067, 9.67, 12.74], [0.761, 8.417, 11.878], [1.267, 0.123, 5.129], [0.908, 2.718, 9.199], [5.297, 0.058, 7.612], [2.272, 2.344, 8.472], [1.971, 1.234, 7.342], [5.749, 4.013, 6.838], [7.004, 6.656, 6.043], [10.477, 7.975, 13.179], [9.869, 2.197, 22.435], [4.037, 6.113, 18.106], [3.079, 9.231, 13.659], [0.319, 5.573, 18.617], [9.888, 3.491, 15.577], [3.471, 3.946, 22.862], [2.029, 7.444, 21.34], [4.62, 5.694, 22.428], [0.083, 1.983, 18.92], [5.47, 7.96, 13.892], [4.678, 3.733, 18.399], [9.868, 5.696, 22.444], [5.869, 5.695, 20.843], [5.911, 0.444, 22.81], [5.996, 2.175, 18.675], [1.748, 4.025, 19.025], [8.72, 7.447, 22.871], [5.836, 5.138, 13.606], [8.723, 0.453, 22.87], [1.865, 0.718, 19.226], [8.721, 3.945, 22.866], [4.618, 9.191, 22.434], [0.106, 9.007, 18.625], [0.619, 9.189, 20.859], [3.948, 3.476, 13.615], [3.32, 1.818, 14.438], [2.185, 0.314, 15.449], [0.662, 3.948, 22.808], [6.801, 7.408, 19.047], [0.843, 1.718, 17.11], [7.073, 3.925, 19.252], [3.147, 9.193, 21.046], [9.529, 7.245, 18.939], [3.385, 7.918, 15.985], [3.141, 4.411, 17.226], [8.398, 2.197, 21.046], [0.663, 0.446, 22.808], [7.284, 7.446, 21.337], [9.613, 8.712, 16.885], [3.471, 7.444, 22.861], [9.87, 9.195, 22.446], [5.83, 5.491, 18.764], [8.398, 9.198, 21.059], [3.143, 5.694, 21.045], [8.324, 3.982, 16.793], [0.626, 2.195, 20.853], [3.197, 2.517, 16.412], [6.992, 0.48, 19.282], [0.617, 5.699, 20.857], [3.15, 2.193, 21.052], [5.912, 3.951, 22.809], [2.737, 0.657, 17.45], [3.472, 0.442, 22.865], [8.18, 7.312, 17.305], [4.088, 8.718, 18.552], [9.709, 0.268, 18.946], [6.994, 9.043, 16.985], [7.286, 0.447, 21.342], [1.616, 7.371, 19.151], [8.396, 5.697, 21.056], [5.911, 7.441, 22.804], [4.967, 9.864, 13.369], [7.282, 3.947, 21.337], [5.952, 9.394, 18.617], [4.618, 2.194, 22.441], [7.132, 2.329, 17.047], [5.872, 2.201, 20.858], [5.009, 0.813, 14.787], [0.662, 7.446, 22.818], [5.872, 9.19, 20.852], [2.033, 3.944, 21.336], [2.035, 0.443, 21.338], [1.455, 4.734, 13.941], [6.994, 1.414, 15.212], [6.893, 7.02, 13.618], [6.985, 5.527, 17.1], [0.801, 7.704, 14.554], [0.517, 5.722, 15.343], [4.708, 0.687, 18.02], [0.02, 1.824, 15.456], [0.97, 4.28, 10.208], [1.122, 2.137, 13.897], [9.053, 0.87, 15.442], [8.463, 9.455, 15.487], [2.198, 8.906, 15.145], [3.863, 5.206, 15.49], [6.635, 2.617, 12.165], [7.561, 8.195, 12.281], [1.6, 5.789, 17.035], [7.894, 7.332, 15.056], [9.609, 3.733, 18.408], [2.965, 7.634, 17.776]]}, "structure_after_r2SCAN": {"cell_angstrom": [10.5, 10.5, 28.0], "elements": "Si O O O O O O Si O Si O O Si O Si Si O O O O O O O Si O Si Si Si O Si O O Si O Si O O O Si Si O O O O O O Si Si O O O O O O Si Si O O O O O Si Si O O O O Si O Si O Si Hf O O Hf O O Hf Hf Hf O O Hf O O Hf O O O O O O Hf Hf O O Hf O O O O O O O O Hf O O Hf O O Hf Hf O O Hf O O O O O O Hf O Hf O O O Hf O O O Hf Hf Hf Hf O O O O O Hf Hf O Mg Ti O O Mg O Ti Mg O O Mg Ti O O O O O O Ti", "tags": "11101010101011101001100101010110001111101001011000011100110100110100000121111222111222112121221211121112111222122122121122212111121221212121222211111111111111111111", "positions_angstrom": [[6.848, 3.845, 13.149], [1.869, 0.106, 10.979], [10.302, 3.926, 12.042], [4.388, 4.452, 6.015], [3.279, 8.15, 11.127], [7.135, 4.186, 5.948], [2.018, 2.932, 11.623], [8.097, 5.47, 6.323], [8.198, 0.416, 11.61], [2.338, 1.19, 5.759], [6.554, 1.556, 9.712], [5.652, 2.505, 7.392], [5.714, 6.298, 8.995], [7.165, 6.613, 9.68], [9.36, 5.23, 11.889], [0.326, 8.301, 8.384], [9.753, 6.491, 12.809], [5.387, 7.601, 7.992], [7.51, 8.94, 6.926], [5.739, -0.033, 11.57], [1.61, 9.199, 17.171], [2.685, 3.723, 7.727], [7.8, 0.941, 7.516], [1.154, 3.501, 12.909], [9.202, 10.196, 5.37], [6.758, 1.168, 11.255], [0.176, 9.542, 5.702], [3.338, 6.48, 11.132], [9.549, 5.746, 5.622], [2.719, 1.491, 11.141], [7.872, 4.887, 12.38], [5.148, 8.707, 5.73], [6.307, 1.23, 8.164], [0.181, 9.492, 7.316], [1.915, 8.996, 10.874], [7.318, 3.305, 14.574], [9.402, 7.815, 9.095], [4.647, 6.151, 10.186], [8.662, 6.351, 9.148], [5.132, 10.328, 5.987], [9.441, 5.739, 16.643], [1.743, 5.409, 5.787], [5.978, 4.854, 8.228], [2.015, 5.8, 10.603], [0.517, 6.892, 7.594], [3.338, 1.844, 9.66], [4.117, 5.022, 13.845], [0.481, 6.482, 6.02], [0.49, 7.967, 5.234], [2.345, 2.781, 5.301], [3.814, 0.568, 5.441], [9.445, 9.222, 13.404], [1.505, 8.658, 9.355], [7.103, 10.138, 13.883], [2.765, 4.144, 6.157], [6.256, 7.944, 6.662], [9.495, 5.476, 10.289], [3.62, 6.038, 12.69], [8.501, 5.274, 7.898], [3.628, 1.087, 12.428], [6.557, 0.323, 5.324], [7.849, 10.387, 6.255], [8.031, 9.639, 12.622], [0.749, 8.384, 11.807], [1.267, 0.123, 5.129], [0.911, 2.696, 9.207], [5.297, 0.058, 7.612], [2.272, 2.344, 8.472], [1.971, 1.234, 7.342], [5.749, 4.013, 6.838], [7.004, 6.656, 6.043], [10.436, 7.947, 13.086], [9.715, 2.144, 22.272], [3.909, 6.074, 18.025], [3.039, 9.203, 13.529], [0.194, 5.52, 18.455], [9.83, 3.47, 15.427], [3.317, 3.893, 22.699], [1.874, 7.392, 21.177], [4.465, 5.641, 22.265], [-0.045, 1.926, 18.749], [5.419, 7.95, 13.786], [4.584, 3.695, 18.247], [9.713, 5.643, 22.281], [5.715, 5.642, 20.68], [5.757, 0.391, 22.646], [5.897, 2.128, 18.517], [1.63, 3.977, 18.875], [8.565, 7.395, 22.708], [5.81, 5.124, 13.498], [8.568, 0.4, 22.707], [1.72, 0.642, 19.073], [8.566, 3.892, 22.702], [4.464, 9.139, 22.271], [0.0, 8.964, 18.473], [0.464, 9.137, 20.696], [3.944, 3.455, 13.531], [3.301, 1.798, 14.361], [2.189, 0.261, 15.324], [0.508, 3.895, 22.645], [6.679, 7.37, 18.89], [0.754, 1.659, 16.951], [6.962, 3.885, 19.094], [2.992, 9.14, 20.883], [9.41, 7.199, 18.793], [3.33, 7.853, 15.853], [3.037, 4.369, 17.116], [8.244, 2.145, 20.883], [0.508, 0.394, 22.645], [7.13, 7.394, 21.174], [9.507, 8.674, 16.749], [3.316, 7.392, 22.698], [9.715, 9.143, 22.282], [5.724, 5.447, 18.602], [8.243, 9.146, 20.896], [2.989, 5.642, 20.882], [8.214, 3.956, 16.614], [0.471, 2.142, 20.69], [3.099, 2.484, 16.305], [6.867, 0.426, 19.123], [0.463, 5.646, 20.694], [2.995, 2.141, 20.889], [5.758, 3.898, 22.646], [2.632, 0.59, 17.319], [3.317, 0.39, 22.702], [8.072, 7.276, 17.166], [3.949, 8.72, 18.39], [9.577, 0.224, 18.771], [6.888, 9.008, 16.83], [7.131, 0.395, 21.179], [1.494, 7.332, 19.006], [8.242, 5.645, 20.892], [5.756, 7.388, 22.641], [4.929, 9.852, 13.255], [7.128, 3.895, 21.174], [5.828, 9.353, 18.452], [4.463, 2.142, 22.278], [7.06, 2.285, 16.917], [5.717, 2.148, 20.695], [4.985, 0.783, 14.697], [0.507, 7.394, 22.655], [5.718, 9.138, 20.688], [1.879, 3.891, 21.173], [1.88, 0.391, 21.175], [1.46, 4.714, 13.868], [6.944, 1.39, 15.095], [6.831, 7.012, 13.489], [6.884, 5.492, 16.943], [0.743, 7.676, 14.463], [0.441, 5.714, 15.203], [4.608, 0.656, 17.857], [-0.058, 1.808, 15.304], [0.951, 4.315, 10.131], [1.109, 2.111, 13.795], [8.969, 0.852, 15.29], [8.381, 9.428, 15.359], [2.166, 8.861, 15.011], [3.854, 5.167, 15.42], [6.597, 2.558, 12.161], [7.52, 8.17, 12.155], [1.503, 5.757, 16.897], [7.835, 7.313, 14.917], [9.506, 3.686, 18.234], [2.852, 7.585, 17.638]]}, "run_times": ["melt and quench of 2 cells with the learned potential PET-MAD, 64 runs (164 atoms): 3,174 to 5,339 s each on 4 vCPUs (AMD EPYC, Intel Xeon).", "r²SCAN relaxation, 128 runs (164 atoms): 105 to 850 s each on 16 vCPUs (AMD EPYC, Intel Xeon).", "HSE06 single point, 4 runs (164 atoms): 424 to 1,184 s each on 16 vCPUs (AMD EPYC, Intel Xeon)."]}